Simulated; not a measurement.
{"material": "amorphous Si₇₁Sr₂₉ oxynitride with 52% N", "family": "silicate glasses and oxynitrides", "design": {"base": "Si", "second": "Sr", "second_percent": 29, "third": null, "third_percent": 0, "fourth": null, "fourth_percent": 0, "nitrogen": 52}, "nominal_atomic_percent": {"N": 29.94, "O": 27.64, "Si": 30.12, "Sr": 12.3}, "method": "One cell of this glass, which learned potentials quenched from the melt and DFT then relaxed. One cell's values scatter about the glass's. Springs kept the hot anions from pairing. So fast a quench leaves more disorder than a real glass has, and the composition may really crystallise or unmix. VASP then calculated the cells in r²SCAN+rVV10 at one k-point, without spin. A cell counts as relaxed if no force is over 0.15 eV/Å. A learned potential proposes how the ions follow a strain or a field, and directions in which it slides are pinned. That can leave one cell's modulus a fifth too high. The moduli are Voigt's averages, an upper bound. Neighbours are counted within 1.32 times the cation's usual distance to its three nearest anions, and their means are over the cations. The mean bond length averages each kind of bond's median. The formation energy is from the elements' crystals and molecules, whose runs had their own cutoff and k-meshes, with no correction. The electrons' responses are plain r²SCAN's. The spectrum is of independent electrons on a finer mesh, with the empty bands raised by HSE06's shift. Tauc's line is fitted where α is 30,000 to 200,000 per cm, and no gap is given where it ends well below the cells' lowest transitions. The index is at 633 nm, from ε∞ in a finite field, with that spectrum's dispersion.", "check_against_measurements": {"summary": "Against measurements on dense films and bulk glasses of oxides and oxynitrides, this method's mean error, and its root-mean-square error in a change, were: density 1% low and 5% (45 cases); Young's modulus 18% low and 21% (29 cases); index 1% high and 3% (34 cases); dielectric constant κ 3% low and 37% (76 cases); Tauc gap 13% low and 23% (31 cases, and 1 with no value). Over amorphous materials of all sorts, they were 1% high and 2% for 50 bond lengths, and 1% high and 13% for 53 coordination numbers. No formation energy or thermal conductivity was compared.", "properties": {"density": {"bar": "met", "least_change_taken_as_resolved": "12%"}, "Young's modulus": {"bar": "missed, with an error in a change of 21% (23% among films), against a bar of 11% and 64% for predicting no change", "least_change_taken_as_resolved": "26%"}, "refractive index": {"bar": "missed, with an error in a change of 4.1% among films, against a bar of 3.5% and 19% for predicting no change", "least_change_taken_as_resolved": "7%"}, "dielectric constant κ": {"bar": "missed, with an error in a change of 37% (45% among films), against a bar of 15% and 90% for predicting no change", "least_change_taken_as_resolved": "45%"}, "Tauc gap": {"bar": "missed, with an error in a change of 23%, against a bar of 9% and 39% for predicting no change", "least_change_taken_as_resolved": "26%"}, "mean bond length": {"bar": "missed, with an error in a change of 2.7% among films, against a bar of 2% and 22% for predicting no change", "least_change_taken_as_resolved": "4%"}, "mean coordination number": {"bar": "missed, with an error in a change of 13% (15% among films), against a bar of 10% and 69% for predicting no change", "least_change_taken_as_resolved": "17%"}}}, "atoms_in_the_cell": {"N": 30, "O": 27, "Si": 30, "Sr": 12}, "density_g_per_cm3": 3.208, "youngs_modulus_gpa": 104.921, "mean_coordination": 4.762, "mean_bond_length_angstrom": 2.089, "formation_energy_ev_per_atom": -2.052, "static_dielectric_constant": 7.838, "refractive_index": 1.778, "tauc_gap_ev": 4.721, "bulk_modulus_gpa": 72.102, "shear_modulus_gpa": 41.719, "electronic_dielectric_constant": 3.085, "hse06_gap_between_levels_at_gamma_ev": 4.104, "failures": [], "structure_from_the_learned_potential": {"cubic_cell_side_angstrom": 11.275, "positions_angstrom": {"N": [[9.238, 5.138, 1.598], [7.531, 2.816, 1.897], [6.829, 11.188, 8.858], [10.492, 4.473, 10.393], [11.047, 9.996, 7.959], [0.838, 6.079, 5.454], [10.648, 7.577, 1.322], [1.313, 3.151, 9.412], [8.457, 10.045, 6.873], [1.731, 0.379, 8.771], [2.519, 5.539, 10.636], [0.625, 8.351, 3.789], [11.031, 4.778, 7.452], [7.376, 10.664, 4.421], [3.372, 2.347, 10.461], [4.6, 6.653, 0.304], [4.524, 0.004, 3.821], [0.844, 3.048, 5.472], [10.15, 7.691, 6.329], [8.602, 8.738, 8.916], [1.248, 7.22, 7.857], [5.972, 8.732, 7.822], [5.927, 1.959, 10.827], [5.252, 2.116, 8.106], [4.412, 4.33, 9.442], [4.931, 3.685, 2.784], [5.341, 8.7, 4.571], [7.673, 4.283, 3.997], [5.208, 11.202, 6.323], [5.726, 6.361, 6.235]], "O": [[9.635, 0.701, 5.236], [3.27, 7.52, 5.898], [9.885, 6.532, 3.858], [10.196, 2.462, 8.28], [2.086, 2.186, 3.053], [2.097, 7.564, 1.425], [10.685, 0.723, 1.449], [4.556, 6.834, 8.751], [8.06, 7.571, 2.391], [9.975, 2.981, 3.203], [1.93, 9.141, 9.728], [8.424, 6.464, 10.716], [7.914, 3.857, 10.763], [3.002, 4.259, 4.484], [10.017, 6.685, 8.749], [2.824, 5.16, 2.031], [1.578, 0.949, 0.2], [6.09, 10.472, 0.215], [11.137, 10.51, 10.559], [3.317, 1.967, 5.48], [2.468, 4.992, 6.908], [8.097, 1.026, 11.16], [1.073, 9.871, 1.607], [4.416, 6.309, 3.815], [2.598, 10.706, 5.703], [7.246, 6.365, 8.448], [7.501, 1.266, 6.605]], "Si": [[3.846, 0.414, 5.342], [3.855, 4.878, 3.261], [11.075, 7.269, 4.758], [2.732, 3.941, 9.986], [11.018, 6.557, 7.425], [9.773, 9.069, 7.453], [0.964, 4.508, 6.243], [8.511, 7.065, 9.189], [5.734, 10.365, 4.687], [2.221, 2.799, 4.519], [1.953, 1.548, 9.903], [6.108, 0.852, 7.477], [2.097, 6.609, 6.585], [0.895, 10.234, 9.213], [8.252, 0.013, 5.714], [7.302, 9.619, 8.15], [7.39, 2.53, 0.215], [5.905, 7.075, 7.755], [9.103, 4.966, 11.136], [6.602, 0.345, 10.54], [8.786, 3.918, 2.714], [0.454, 11.087, 0.698], [9.472, 6.8, 2.224], [6.508, 3.613, 3.029], [3.031, 6.314, 0.881], [0.645, 8.289, 2.099], [4.793, 7.236, 5.156], [10.974, 3.741, 8.936], [4.878, 2.652, 9.634], [4.229, 5.939, 10.074]], "Sr": [[0.597, 7.22, 10.339], [9.42, 3.109, 5.806], [9.455, 0.459, 9.158], [4.689, 4.019, 6.623], [8.82, 0.641, 2.766], [0.641, 0.621, 6.456], [2.941, 9.254, 3.716], [0.415, 3.058, 1.48], [7.798, 7.828, 4.825], [6.549, 8.128, 0.685], [3.515, 9.435, 7.852], [4.024, 1.412, 1.707]]}}, "structure_relaxed_by_dft": {"cubic_cell_side_angstrom": 11.244, "positions_angstrom": {"N": [[9.205, 5.108, 1.61], [7.51, 2.781, 1.91], [6.782, 11.141, 8.833], [10.47, 4.474, 10.374], [11.042, 9.947, 7.948], [0.875, 6.054, 5.407], [10.596, 7.553, 1.318], [1.312, 3.166, 9.368], [8.461, 10.048, 6.882], [1.734, 0.394, 8.727], [2.51, 5.552, 10.597], [0.579, 8.363, 3.794], [10.994, 4.769, 7.429], [7.377, 10.62, 4.407], [3.372, 2.362, 10.409], [4.58, 6.646, 0.33], [4.515, 11.217, 3.788], [0.84, 3.029, 5.458], [10.126, 7.656, 6.326], [8.573, 8.709, 8.897], [1.256, 7.207, 7.831], [5.981, 8.697, 7.709], [5.914, 1.957, 10.791], [5.248, 2.128, 8.079], [4.425, 4.353, 9.423], [4.894, 3.662, 2.699], [5.342, 8.651, 4.526], [7.611, 4.279, 3.997], [5.197, 11.168, 6.286], [5.704, 6.305, 6.209]], "O": [[9.622, 0.716, 5.232], [3.278, 7.493, 5.867], [9.872, 6.474, 3.86], [10.161, 2.458, 8.267], [2.077, 2.173, 3.028], [2.079, 7.574, 1.437], [10.66, 0.811, 1.393], [4.556, 6.858, 8.74], [8.025, 7.52, 2.435], [9.949, 2.978, 3.237], [1.975, 9.138, 9.714], [8.38, 6.438, 10.715], [7.903, 3.824, 10.746], [3.017, 4.224, 4.467], [9.999, 6.673, 8.76], [2.757, 5.148, 2.023], [1.609, 0.95, 0.188], [6.024, 10.455, 0.233], [11.116, 10.486, 10.527], [3.302, 1.936, 5.458], [2.473, 4.968, 6.899], [8.071, 0.986, 11.143], [1.031, 9.879, 1.621], [4.406, 6.278, 3.766], [2.589, 10.642, 5.675], [7.238, 6.333, 8.416], [7.476, 1.262, 6.585]], "Si": [[3.837, 0.386, 5.308], [3.83, 4.851, 3.219], [11.046, 7.24, 4.758], [2.729, 3.958, 9.941], [10.987, 6.54, 7.436], [9.756, 9.039, 7.445], [0.961, 4.491, 6.221], [8.484, 7.042, 9.192], [5.735, 10.315, 4.658], [2.209, 2.778, 4.501], [1.956, 1.567, 9.857], [6.079, 0.85, 7.45], [2.101, 6.588, 6.561], [0.919, 10.218, 9.19], [8.24, 0.017, 5.702], [7.282, 9.587, 8.121], [7.37, 2.499, 0.231], [5.894, 7.042, 7.717], [9.073, 4.946, 11.123], [6.565, 0.335, 10.507], [8.753, 3.904, 2.742], [0.457, 11.098, 0.687], [9.439, 6.76, 2.233], [6.468, 3.609, 2.999], [3.004, 6.315, 0.883], [0.605, 8.29, 2.103], [4.789, 7.191, 5.118], [10.943, 3.741, 8.915], [4.878, 2.675, 9.603], [4.227, 5.95, 10.057]], "Sr": [[0.599, 7.252, 10.321], [9.368, 3.122, 5.838], [9.425, 0.451, 9.125], [4.667, 3.978, 6.559], [8.867, 0.635, 2.788], [0.649, 0.604, 6.422], [2.926, 9.202, 3.699], [0.412, 3.12, 1.483], [7.781, 7.773, 4.846], [6.495, 8.137, 0.792], [3.509, 9.39, 7.8], [3.991, 1.362, 1.655]]}}, "run_times": ["melt and quench on the learned potential PET-MAD-S 1.6 (with VASP's single points, to correct its pressure), 6 runs (99 to 102 atoms): 3,536 to 5,148 s each on 4 vCPUs (Intel Xeon).", "r²SCAN+rVV10 relaxation in VASP, 6 runs (99 to 102 atoms): 516 to 2,267 s each on 16 vCPUs (AMD EPYC, Intel Xeon).", "r²SCAN response to a field in VASP, 4 runs (99 to 102 atoms): 779 to 1,778 s each on 16 vCPUs (AMD EPYC, Intel Xeon).", "r²SCAN+rVV10 force constants in VASP, 4 runs (99 to 102 atoms): 531 to 849 s each on 16 vCPUs (AMD EPYC).", "r²SCAN+rVV10 elastic constants in VASP, 6 runs (99 to 102 atoms): 815 to 1,519 s each on 16 vCPUs (AMD EPYC).", "HSE06 levels in VASP, 4 runs (99 to 102 atoms): 170 to 294 s each on 16 vCPUs (AMD EPYC).", "r²SCAN optical spectrum in VASP, 4 runs (99 to 102 atoms): 474 to 1,140 s each on 16 vCPUs (AMD EPYC, Intel Xeon)."]}